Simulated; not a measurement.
{"formula": "CaAl4O7", "space_group": "C2/c", "property": "relaxed structure and ground state", "method": {"name": "MS2", "program": "VASP 6.6.1", "in_general": "The crystal is relaxed with density functional theory in VASP, a plane-wave PAW code, using MS2, a meta-GGA functional, with spin. DFT starts from a learned potential's guess (PET-MAD or PET-OMat) where that lies near the starting structure, and from the starting structure too where the guess goes far. A few collinear magnetic orders are tried wherever a moment survives, and the relaxation keeps the starting symmetry unless such an order lowers it. All this is at 0 K, for perfectly ordered crystals, without zero-point energy, spin–orbit coupling, a Hubbard U or long-range dispersion forces. VASP gives the energies, forces and stresses, and our own optimiser moves the atoms and the cell, with the stress corrected for the finite cutoff. In our tests, runs on one structure settled in states up to 0.17 eV per atom apart, and volumes were up to 8% too small."}, "values": {"volume_Å3_per_atom": 12.41, "density_g_per_cm3": 2.9, "formation_energy_eV_per_atom": -3.148, "band_gap_eV": 4.45, "least_direct_gap_eV": 4.45, "magnetic_order": "none"}, "structure": {"cell": {"a": 12.865, "b": 8.881, "c": 5.442, "beta": 106.71}, "sites": [["Ca", "4e", 0, 0.1917, 0.25], ["Al", "8f", 0.1198, 0.4405, 0.7419], ["Al", "8f", 0.1637, 0.0863, 0.8037], ["O", "4e", 0, 0.4673, 0.25], ["O", "8f", 0.1152, 0.0525, 0.0675], ["O", "8f", 0.1186, 0.2547, 0.6481], ["O", "8f", 0.1925, 0.4434, 0.0797]], "relaxed_in": "MS2", "starting_structure": "a measured one from the Crystallography Open Database", "before_relaxation": {"space_group": "C2/c", "cell": {"a": 12.886, "b": 8.883, "c": 5.442, "beta": 106.9}, "sites": [["Ca", "4e", 0, 0.1894, 0.25], ["Al", "8f", 0.1212, 0.4414, 0.7419], ["Al", "8f", 0.163, 0.0854, 0.8076], ["O", "4e", 0, 0.4714, 0.25], ["O", "8f", 0.1155, 0.0514, 0.0653], ["O", "8f", 0.1183, 0.2535, 0.6483], ["O", "8f", 0.1952, 0.443, 0.0829]]}}, "measured": ["Measured at 295 K: a = 12.886 Å, b = 8.883 Å, c = 5.442 Å and β = 106.90° (Personal communication to COD, 2012; COD 3500014). The relaxed volume is 0.1% smaller. In the measured cell, the relaxed fractional coordinates put every atom within 0.04 Å of its measured place."], "notes_on_the_results": {"notes": ["Relaxed CaAl₄O₇: space group C2/c, 24 atoms in the primitive cell, 12.41 Å³ per atom, 2.90 g/cm³", "Neighbours: Ca has 7 O (5 at 2.33 to 2.45 and 2 at 2.90 Å). Al1 and Al2 have 4 O at 1.73 to 1.81 Å [AlO₄ tetrahedron, angles 100 to 121°]. O1 and O3 have 2 Al at 1.73 to 1.76 Å (124 to 135° apart) and 1 Ca at 2.33 to 2.45 Å. O2 has 2 Al at 1.75 and 1.76 Å (126° apart) and 2 Ca at 2.36 and 2.90 Å. O4 has 3 Al (2 at 1.79 and 1 at 1.81 Å). The shortest Al–Al distance is 2.92 Å and Ca–Al 3.20 Å.", "Formation energy: −3.148 eV per atom, from fcc Ca (space group Fm-3m), fcc Al (space group Fm-3m) and O₂ molecules.", "Magnetism: no moments survive from a start with parallel spins.", "Band gap (MS2): 4.45 eV, direct, at Γ."]}, "run_times": {"this_calculation": ["VASP, MS2 single point (24 atoms, 24 k-points, spin-polarised, light settings): 6.5 min on 4 vCPUs (Intel Xeon).", "VASP, MS2 single point (24 atoms, 75 k-points): 2.7 min on 16 vCPUs (AMD EPYC).", "The learned potential PET-OMat, finite-difference Hessian to precondition DFT's relaxation (24 atoms): 13 s on 4 vCPUs (AMD EPYC).", "VASP, MS2 relaxation (24 atoms, 24 k-points, 3 steps): 4.4 min on 16 vCPUs (AMD EPYC).", "VASP, MS2 single point with band energies (24 atoms, 36 k-points, bands at 83 k-points): 8.7 min on 16 vCPUs (Intel Xeon).", "Together these used 4.7 vCPU-hours."]}}